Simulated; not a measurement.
{"material": "amorphous SiO₂/largely crystalline HfO₂ with an oxide layer of 50% Nd and 50% Sc, at 3.6×10¹⁴ cations/cm²", "family": "thinner and thicker dipole layers between amorphous silica and largely crystalline hafnia", "design": {"dopant": "Sc", "codopant": "Nd", "share": 50, "cations": 4}, "added_cations_1e14_per_cm2": {"Nd": 1.81, "Sc": 1.81}, "method": "Learned potentials made this structure. NEP89 quenched the two films, and PET-MAD relaxed them, and then, with every mass set to 25 u, melted the middle of the stack at 5000 K, held it at 3200 K for 4.5 ps, cooled it to 1400 K in 9 ps and then to 100 K, and relaxed it. r²SCAN in our DFT code at 500 eV (PAW, Γ point, dipole correction) then relaxed it for up to 12 steps, towards 0.12 eV/Å. Atoms tagged 0 stayed where the potentials put them, and those tagged 2 moved as one body. The undoped stacks' and crystalline oxides' values were calculated beforehand in our DFT code, with the same PAW files. A threshold shift is the vacuum step of a blank, which is the same stack with a layer of HfO₂, less this stack's. The learned potential is poor for open 4f shells, so it melted La in place of Nd, and only the DFT relaxation tells the two apart. There Nd is trivalent, with its 4f electrons held in the core, so their levels are left out of the gap. The blank's layer has as many cations as this one. What HSE06 adds to the blank is taken from a blank with eight. No cell was tested for whether bonds still join the silica to the hafnia.", "check_against_measurements": "At this dose the method failed its check. With La, Al and Y, mean shifts from the blank were 0.165 V off, where predicting no shift gives 0.166, though the three came out in the measured order. From the stack with no layer, which wasn't the check's zero, they were 0.05 V off. The measured values were interpolated or scaled from other doses, and the other elements and quantities are unchecked at this one. No measured shift was compared for Nd. Measured with Sc alone, in other stacks: −0.05 V for a whole film of its oxide, with fixed charge taken out (Adachi et al., ECS Transactions 11(4), 157, 2007).", "limits": "There is no silicon channel, gate metal or fixed charge, and the layer was put at the interface by hand. The potentials have no explicit long-range electrostatics. PET-MAD's energies favour large dipoles more than r²SCAN's do, so it probably exaggerates differences between layers. The slab's free faces can set its gap. The melt's height is fixed by an assumed volume for each oxide, which the added thickness mostly repeats.", "note": "This is one small glass. Its step scatters from glass to glass by 0.6 to 1.2 V, depending on the layer, so only the mean of many is a prediction. A state's shares are as our DFT code divides it among the atoms, and another division would give other shares.", "caution": "Some of these results are doubtful; see the notes after them.", "zero_of_the_shifts": "The blank only adds HfO₂ to HfO₂, which should shift nothing, yet its vacuum step lies 0.21 ± 0.05 V from that of the stack with no layer, for an unknown cause. So the zero of these shifts is unsure by about that much, and those from the blank were mostly more negative than the measured ones.", "threshold_shift_of_all_cells_V": {"mean": -0.239, "standard_error": 0.07, "cells": 127, "mean_from_the_stack_with_no_layer": -0.028}, "r2SCAN": {"vacuum_step_hafnia_less_silica_eV": -0.979, "slab_gap_eV": 4.224, "highest_filled_state_shares": {"O": 0.95, "Si": 0.0, "Hf": 0.05, "Nd": 0.0, "Sc": 0.0}, "lowest_empty_state_shares": {"O": 0.4, "Si": 0.06, "Hf": 0.07, "Nd": 0.04, "Sc": 0.43}, "threshold_shift_V": 0.316, "largest_force_left_eV_per_angstrom": 0.079, "dopants": {"Nd": {"effective_coordination_number": 4.29, "oxygen_bond_angstrom": 2.343, "share_of_its_oxygens_on_Si": 0.55, "share_of_its_oxygens_on_Hf": 0.45}, "Sc": {"effective_coordination_number": 3.66, "oxygen_bond_angstrom": 1.987, "share_of_its_oxygens_on_Si": 0.75, "share_of_its_oxygens_on_Hf": 0.25}}, "Si_O_Si_bridges": 43, "oxygens_on_one_Si": 10, "O_O_bonds": 0}, "structure_from_the_learned_potentials": {"cell_angstrom": [10.5, 10.5, 28.0], "elements": "O Si Si O Si Si O O O O O O O O Si Si O Si O O Si O Si O O O O O O O O O Si Si Si Si O Si O O O O O O O O O Si Si Si O O Si O Si Si Si O O Si O Si O O O O O O O O Si O O O O Hf O Hf Hf O O Hf O O Hf O O O O O O O O O Hf O O O O Hf Hf O Hf Hf Hf O O Hf O Hf O O Hf Hf Hf O Hf O Hf Hf O Hf O O O O O O O O O O O O Hf O O Hf O O Hf Hf O O O Nd Sc Nd O O O O O Sc", "tags": "0011110101001001111010101000011110000011100111111000010001011110000010012121122121112112222211121212122112222122222112121111111221211112222112121111111111", "positions_angstrom": [[3.792, 8.636, 7.796], [7.759, 6.128, 6.063], [9.806, 1.248, 9.616], [7.841, 0.142, 12.642], [0.104, 8.707, 9.121], [0.591, 2.419, 13.813], [2.529, 9.743, 5.867], [4.118, 5.121, 10.004], [0.84, 8.974, 7.671], [9.682, 7.343, 9.209], [9.82, 1.981, 8.199], [0.315, 0.647, 6.179], [1.244, 8.419, 10.254], [5.934, 2.507, 5.773], [5.158, 8.145, 8.538], [6.368, 0.087, 11.99], [8.0, 4.022, 12.118], [3.176, 1.141, 9.225], [5.874, 9.065, 12.349], [5.305, 6.587, 8.155], [1.505, 2.762, 10.969], [7.894, 6.068, 7.674], [4.151, 5.245, 11.65], [7.062, 10.428, 5.727], [8.72, 2.074, 10.48], [6.581, 5.103, 5.615], [7.075, 1.338, 7.925], [5.059, 8.904, 5.49], [7.426, 7.683, 5.654], [5.129, 8.34, 10.085], [3.305, 8.397, 11.919], [6.291, 0.486, 10.4], [7.956, 3.528, 10.572], [0.003, 4.905, 6.202], [1.467, 10.311, 6.952], [2.9, 5.617, 5.996], [6.392, 8.9, 7.795], [5.436, 4.038, 6.081], [10.088, 1.184, 13.754], [2.684, 5.673, 12.193], [10.182, 3.828, 13.602], [0.161, 3.307, 6.049], [8.515, 2.015, 5.876], [5.167, 6.499, 11.984], [0.63, 1.472, 10.495], [2.873, 2.492, 10.11], [1.293, 10.049, 12.264], [8.492, 4.034, 13.705], [6.114, 1.6, 9.217], [7.073, 1.446, 6.307], [10.377, 5.223, 7.801], [4.625, 1.343, 8.505], [3.629, 8.592, 6.16], [8.643, 4.824, 9.801], [6.535, 8.962, 6.156], [9.963, 1.967, 6.579], [4.356, 5.309, 8.42], [0.77, 4.154, 10.829], [9.2, 5.596, 5.481], [2.238, 9.38, 11.195], [3.099, 10.394, 10.257], [4.864, 8.046, 11.646], [9.73, 10.078, 9.565], [1.372, 5.433, 5.528], [4.016, 4.548, 5.409], [2.956, 5.472, 7.622], [5.168, 4.098, 7.696], [2.117, 0.875, 8.026], [7.726, 2.942, 14.544], [3.246, 7.139, 5.589], [9.157, 5.873, 8.654], [5.389, 1.043, 12.865], [4.331, 7.44, 22.591], [2.642, 3.976, 16.898], [0.834, 10.254, 22.546], [6.268, 10.371, 18.337], [4.324, 9.341, 18.845], [0.833, 3.634, 21.056], [4.334, 8.886, 21.069], [9.91, 3.497, 16.804], [6.085, 5.049, 20.574], [2.451, 5.112, 18.498], [0.577, 6.111, 18.226], [4.746, 2.197, 15.2], [4.332, 3.633, 21.058], [1.808, 2.5, 12.606], [2.977, 1.548, 17.717], [6.085, 10.299, 20.584], [0.832, 4.999, 22.531], [7.831, 10.253, 22.545], [7.835, 5.0, 22.531], [2.583, 5.048, 20.575], [7.816, 3.878, 18.997], [9.9, 8.684, 16.604], [2.446, 10.292, 18.431], [7.83, 2.196, 22.587], [9.772, 8.194, 13.209], [7.83, 7.44, 22.589], [7.819, 9.108, 18.997], [6.082, 6.296, 22.161], [9.326, 7.454, 14.945], [4.331, 2.194, 22.589], [0.833, 8.887, 21.071], [1.11, 2.539, 17.08], [6.584, 6.225, 15.724], [2.584, 2.519, 20.774], [9.583, 7.773, 20.779], [7.833, 8.887, 21.07], [9.582, 10.299, 20.589], [6.29, 5.125, 18.469], [6.082, 7.772, 20.778], [2.582, 10.3, 20.586], [9.582, 6.294, 22.161], [9.581, 1.052, 22.17], [2.582, 6.295, 22.161], [0.872, 8.922, 18.872], [9.504, 4.746, 18.227], [0.833, 2.196, 22.585], [9.477, 9.938, 18.161], [6.082, 1.048, 22.168], [5.59, 9.781, 16.556], [1.157, 7.636, 17.048], [2.558, 9.164, 16.738], [5.751, 1.726, 18.005], [0.92, 3.682, 18.929], [5.794, 4.427, 16.65], [8.044, 0.448, 17.229], [9.582, 2.52, 20.775], [4.337, 10.252, 22.543], [5.833, 6.931, 17.709], [4.334, 4.999, 22.531], [7.487, 7.926, 15.381], [3.005, 6.821, 17.667], [0.53, 0.793, 17.943], [4.436, 8.139, 16.846], [9.584, 5.048, 20.573], [6.081, 2.52, 20.775], [7.831, 3.635, 21.056], [2.583, 7.774, 20.779], [4.382, 4.178, 18.887], [4.462, 2.859, 17.049], [2.583, 1.05, 22.169], [8.072, 5.801, 17.287], [0.833, 7.44, 22.59], [6.516, 3.061, 9.913], [0.621, 5.913, 12.238], [4.017, 2.354, 13.392], [6.947, 0.926, 15.087], [0.647, 6.696, 15.367], [8.295, 5.574, 14.322], [4.594, 3.91, 12.416], [1.52, 2.35, 15.104], [4.855, 7.04, 15.278], [9.846, 10.119, 12.626]]}, "structure_after_r2SCAN": {"cell_angstrom": [10.5, 10.5, 28.0], "elements": "O Si Si O Si Si O O O O O O O O Si Si O Si O O Si O Si O O O O O O O O O Si Si Si Si O Si O O O O O O O O O Si Si Si O O Si O Si Si Si O O Si O Si O O O O O O O O Si O O O O Hf O Hf Hf O O Hf O O Hf O O O O O O O O O Hf O O O O Hf Hf O Hf Hf Hf O O Hf O Hf O O Hf Hf Hf O Hf O Hf Hf O Hf O O O O O O O O O O O O Hf O O Hf O O Hf Hf O O O Nd Sc Nd O O O O O Sc", "tags": "0011110101001001111010101000011110000011100111111000010001011110000010012121122121112112222211121212122112222122222112121111111221211112222112121111111111", "positions_angstrom": [[3.792, 8.636, 7.796], [7.759, 6.128, 6.063], [9.824, 1.273, 9.615], [7.843, 0.239, 12.613], [0.148, 8.703, 9.145], [0.687, 2.534, 13.593], [2.529, 9.743, 5.867], [4.112, 5.149, 9.997], [0.84, 8.974, 7.671], [9.706, 7.353, 9.207], [9.82, 1.981, 8.199], [0.315, 0.647, 6.179], [1.323, 8.453, 10.249], [5.934, 2.507, 5.773], [5.158, 8.145, 8.538], [6.384, 0.08, 11.93], [7.99, 3.999, 12.054], [3.171, 1.199, 9.202], [5.975, 9.044, 12.306], [5.305, 6.587, 8.155], [1.509, 2.964, 10.796], [7.894, 6.068, 7.674], [4.208, 5.26, 11.636], [7.062, 10.428, 5.727], [8.696, 2.047, 10.459], [6.581, 5.103, 5.615], [7.075, 1.338, 7.925], [5.059, 8.904, 5.49], [7.426, 7.683, 5.654], [5.108, 8.357, 10.076], [3.366, 8.47, 11.94], [6.338, 0.435, 10.336], [7.941, 3.512, 10.522], [0.003, 4.905, 6.202], [1.467, 10.311, 6.952], [2.9, 5.617, 5.996], [6.392, 8.9, 7.795], [5.436, 4.038, 6.081], [10.148, 1.334, 13.542], [2.801, 5.701, 12.27], [10.289, 3.954, 13.428], [0.161, 3.307, 6.049], [8.515, 2.015, 5.876], [5.244, 6.507, 11.945], [0.642, 1.616, 10.444], [2.848, 2.627, 9.922], [1.348, 10.137, 12.241], [8.598, 4.147, 13.573], [6.11, 1.583, 9.204], [7.073, 1.446, 6.307], [10.377, 5.223, 7.801], [4.625, 1.343, 8.505], [3.629, 8.592, 6.16], [8.614, 4.795, 9.744], [6.535, 8.962, 6.156], [9.963, 1.967, 6.579], [4.356, 5.309, 8.42], [0.806, 4.371, 10.713], [9.2, 5.596, 5.481], [2.297, 9.438, 11.199], [3.128, 10.496, 10.282], [4.911, 8.055, 11.646], [9.801, 10.094, 9.644], [1.372, 5.433, 5.528], [4.016, 4.548, 5.409], [2.956, 5.472, 7.622], [5.168, 4.098, 7.696], [2.117, 0.875, 8.026], [7.871, 3.162, 14.542], [3.246, 7.139, 5.589], [9.157, 5.873, 8.654], [5.353, 1.025, 12.736], [4.527, 7.67, 22.172], [2.837, 4.191, 16.515], [1.03, 10.484, 22.127], [6.452, 10.562, 17.946], [4.507, 9.544, 18.426], [1.029, 3.865, 20.637], [4.53, 9.116, 20.65], [10.153, 3.755, 16.387], [6.281, 5.28, 20.155], [2.642, 5.36, 18.085], [0.767, 6.351, 17.798], [4.9, 2.334, 14.953], [4.528, 3.864, 20.639], [1.868, 2.646, 12.394], [3.162, 1.781, 17.417], [6.281, 10.529, 20.165], [1.028, 5.23, 22.112], [8.027, 10.484, 22.126], [8.031, 5.231, 22.112], [2.779, 5.278, 20.156], [8.012, 4.128, 18.57], [10.053, 8.862, 16.221], [2.619, 10.495, 18.028], [8.026, 2.426, 22.168], [9.825, 8.276, 12.94], [8.026, 7.671, 22.17], [8.008, 9.303, 18.588], [6.278, 6.526, 21.742], [9.37, 7.59, 14.698], [4.527, 2.424, 22.17], [1.029, 9.118, 20.652], [1.309, 2.757, 16.762], [6.608, 6.42, 15.262], [2.78, 2.75, 20.354], [9.779, 8.003, 20.36], [8.029, 9.117, 20.651], [9.778, 10.53, 20.17], [6.505, 5.392, 18.051], [6.278, 8.003, 20.359], [2.778, 10.531, 20.167], [9.778, 6.525, 21.742], [9.777, 1.283, 21.751], [2.778, 6.526, 21.742], [1.062, 9.121, 18.448], [9.692, 4.989, 17.799], [1.029, 2.426, 22.166], [9.659, 10.15, 17.767], [6.278, 1.279, 21.749], [5.747, 10.016, 16.153], [1.34, 7.848, 16.597], [2.717, 9.404, 16.305], [5.973, 1.926, 17.646], [1.113, 3.93, 18.532], [5.95, 4.658, 16.272], [8.222, 0.628, 16.832], [9.778, 2.751, 20.356], [4.533, 10.482, 22.124], [5.983, 7.158, 17.222], [4.53, 5.23, 22.112], [7.534, 8.117, 14.992], [3.176, 7.053, 17.225], [0.712, 1.002, 17.571], [4.582, 8.395, 16.401], [9.78, 5.278, 20.154], [6.277, 2.751, 20.356], [8.028, 3.865, 20.637], [2.779, 8.004, 20.36], [4.582, 4.432, 18.496], [4.656, 3.074, 16.753], [2.779, 1.281, 21.75], [8.276, 6.064, 16.858], [1.029, 7.67, 22.171], [6.496, 3.043, 9.89], [0.744, 6.039, 12.341], [3.98, 2.369, 13.249], [7.009, 1.133, 14.797], [0.79, 6.855, 14.929], [8.432, 5.741, 14.008], [4.684, 3.896, 12.318], [1.726, 2.42, 14.807], [4.914, 7.277, 14.821], [9.886, 10.226, 12.449]]}, "notes_on_the_results": {"known_limit": "Where our DFT code holds a lanthanide's 4f shell in the core, it uses pslibrary's PAW files with an added f projector. That projector was set by agreement with VASP, so a repeat in VASP isn't wholly independent. "}, "run_times": ["melt and quench of 2 cells with the learned potential PET-MAD, 64 runs (154 atoms): 2,997 to 4,966 s each on 4 vCPUs (AMD EPYC, Intel Xeon).", "r²SCAN relaxation in our DFT code, 128 runs (154 atoms): 98 to 805 s each on 16 vCPUs (AMD EPYC, Intel Xeon).", "HSE06 single point in our DFT code, 4 runs (154 atoms): 372 to 585 s each on 16 vCPUs (AMD EPYC)."]}